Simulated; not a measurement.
{"series": "A free film of a compound in the phase antipolar orthorhombic (Pbca) with (100) faces, 6 layers of cations thick, in a 2×1 cell, at its crystal's own lattice, bare", "what_changes": "the compound", "about": "These values are gathered from the members' own records, and the series may have further members that aren't given here. A pair of members is compared in the methods that have both. The methods disagree on it if two put it in opposite orders, each by more than any stated margin, and it's otherwise too close to tell if one is within that margin. Signs are counted likewise. A percentage is null where the mean size is within the margin. Agreement between methods doesn't show that they're right.", "quantities": [{"quantity": "the mean surface energy of its two faces, in J/m²", "methods_and_checks": ["Single points, in VASP unless another code is named, on r²SCAN+rVV10 structures that the learned potential PET-MAD searched, at 0 K with static nuclei. One-shot HSE06 is HSE06's energy and levels on r²SCAN+rVV10's orbitals, without self-consistency. r²SCAN+rVV10's bare surface energies, as means over Wulff shapes, against 17 measured on oxides, nearly all by calorimetry on powders: 28% off on average (our mark is 25%), and 7 are too large in size; the changes between them are 79% off (mark 50%), and 37 of 49 go the right way. This missed our marks. The measurements disagree too: monoclinic ZrO2 has 3.45 J/m² by its heat of solution (Radha et al., 2009), and 1.93 by that of adsorbing water (Drazin and Castro, 2015). r²SCAN+rVV10's shifts of the outer atoms, against 18 from diffraction on TiO2, Al2O3, MgO and ZnO: 64% off on average (our mark is 40%), and 12 are too large in size; 16 of 18 have the right sign. This missed our marks. A search with twice the effort, from another seed, found a lower form, by over 0.02 J/m², in 0 of 40 bare films that keep their phase. The largest gain was 0.00 J/m², or 0% of their mean surface energy. The records give the forms so found, but a film with no such start may have missed as much."], "members": [{"member": "HfO2", "note": "It isn't the lowest form, as in the face's smallest cell a film that we count as having left this phase lies 0.24 J/m² lower in r²SCAN+rVV10.", "r²SCAN+rVV10": 2.244, "r²SCAN": 1.951, "PBEsol": 1.819, "LDA": 2.089, "one-shot HSE06": 1.762, "HSE06": 1.755}, {"member": "ZrO2", "note": "It isn't the lowest form, as in the face's smallest cell a film that we count as having left this phase lies 0.21 J/m² lower in r²SCAN+rVV10.", "r²SCAN+rVV10": 2.005, "r²SCAN": 1.747, "PBEsol": 1.645, "LDA": 1.913, "one-shot HSE06": 1.624, "HSE06": 1.621}, {"member": "Hf0.5Zr0.5O2", "note": "It isn't the lowest form, as in the face's smallest cell a film that we count as having left this phase lies 0.22 J/m² lower in r²SCAN+rVV10.", "r²SCAN+rVV10": 2.097, "r²SCAN": 1.817, "PBEsol": 1.693, "LDA": 1.965, "one-shot HSE06": 1.654, "HSE06": 1.649}], "agreement": {"margin": 0.02, "all methods": {"on_each_member's_sign": {"agree": 3, "disagree": 0}, "on_each_pair's_order": {"agree": 3, "disagree": 0}}, "r²SCAN against r²SCAN+rVV10": {"on_each_member's_sign": {"agree": 3, "disagree": 0}, "on_each_pair's_order": {"agree": 3, "disagree": 0}, "mean_difference": -0.277, "mean_absolute_difference_as_percent_of_the_mean_size": 13.1, "mean_absolute_difference_in_changes_between_members_as_percent_of_their_mean_size": 14.6}, "PBEsol against r²SCAN+rVV10": {"on_each_member's_sign": {"agree": 3, "disagree": 0}, "on_each_pair's_order": {"agree": 3, "disagree": 0}, "mean_difference": -0.396, "mean_absolute_difference_as_percent_of_the_mean_size": 18.7, "mean_absolute_difference_in_changes_between_members_as_percent_of_their_mean_size": 27.2}, "LDA against r²SCAN+rVV10": {"on_each_member's_sign": {"agree": 3, "disagree": 0}, "on_each_pair's_order": {"agree": 3, "disagree": 0}, "mean_difference": -0.126, "mean_absolute_difference_as_percent_of_the_mean_size": 6.0, "mean_absolute_difference_in_changes_between_members_as_percent_of_their_mean_size": 26.4}, "one-shot HSE06 against r²SCAN+rVV10": {"on_each_member's_sign": {"agree": 3, "disagree": 0}, "on_each_pair's_order": {"agree": 3, "disagree": 0}, "mean_difference": -0.435, "mean_absolute_difference_as_percent_of_the_mean_size": 20.6, "mean_absolute_difference_in_changes_between_members_as_percent_of_their_mean_size": 42.3}, "HSE06 against r²SCAN+rVV10": {"on_each_member's_sign": {"agree": 3, "disagree": 0}, "on_each_pair's_order": {"agree": 3, "disagree": 0}, "mean_difference": -0.44, "mean_absolute_difference_as_percent_of_the_mean_size": 20.8, "mean_absolute_difference_in_changes_between_members_as_percent_of_their_mean_size": 43.9}}}, {"quantity": "the film's energy over the compound's usual crystal, in meV per cation", "methods_and_checks": ["Single points, in VASP unless another code is named, on r²SCAN+rVV10 structures that the learned potential PET-MAD searched, at 0 K with static nuclei. One-shot HSE06 is HSE06's energy and levels on r²SCAN+rVV10's orbitals, without self-consistency. r²SCAN+rVV10's bare surface energies, as means over Wulff shapes, against 17 measured on oxides, nearly all by calorimetry on powders: 28% off on average (our mark is 25%), and 7 are too large in size; the changes between them are 79% off (mark 50%), and 37 of 49 go the right way. This missed our marks. The measurements disagree too: monoclinic ZrO2 has 3.45 J/m² by its heat of solution (Radha et al., 2009), and 1.93 by that of adsorbing water (Drazin and Castro, 2015). r²SCAN+rVV10's shifts of the outer atoms, against 18 from diffraction on TiO2, Al2O3, MgO and ZnO: 64% off on average (our mark is 40%), and 12 are too large in size; 16 of 18 have the right sign. This missed our marks. A search with twice the effort, from another seed, found a lower form, by over 0.02 J/m², in 0 of 40 bare films that keep their phase. The largest gain was 0.00 J/m², or 0% of their mean surface energy. The records give the forms so found, but a film with no such start may have missed as much."], "members": [{"member": "HfO2", "note": "It isn't the lowest form, as in the face's smallest cell a film that we count as having left this phase lies 0.24 J/m² lower in r²SCAN+rVV10.", "r²SCAN+rVV10": 637.7, "r²SCAN": 577.8, "PBEsol": 539.7, "LDA": 600.4, "one-shot HSE06": 538.9, "HSE06": 538.0}, {"member": "ZrO2", "note": "It isn't the lowest form, as in the face's smallest cell a film that we count as having left this phase lies 0.21 J/m² lower in r²SCAN+rVV10.", "r²SCAN+rVV10": 579.1, "r²SCAN": 526.2, "PBEsol": 498.9, "LDA": 558.9, "one-shot HSE06": 506.7, "HSE06": 506.5}, {"member": "Hf0.5Zr0.5O2", "note": "It isn't the lowest form, as in the face's smallest cell a film that we count as having left this phase lies 0.22 J/m² lower in r²SCAN+rVV10.", "r²SCAN+rVV10": 600.3, "r²SCAN": 542.4, "PBEsol": 508.0, "LDA": 569.1, "one-shot HSE06": 511.0, "HSE06": 510.4}], "agreement": {"margin": 3.0, "all methods": {"on_each_member's_sign": {"agree": 3, "disagree": 0}, "on_each_pair's_order": {"agree": 3, "disagree": 0}}, "r²SCAN against r²SCAN+rVV10": {"on_each_member's_sign": {"agree": 3, "disagree": 0}, "on_each_pair's_order": {"agree": 3, "disagree": 0}, "mean_difference": -56.9, "mean_absolute_difference_as_percent_of_the_mean_size": 9.4, "mean_absolute_difference_in_changes_between_members_as_percent_of_their_mean_size": 11.9}, "PBEsol against r²SCAN+rVV10": {"on_each_member's_sign": {"agree": 3, "disagree": 0}, "on_each_pair's_order": {"agree": 3, "disagree": 0}, "mean_difference": -90.2, "mean_absolute_difference_as_percent_of_the_mean_size": 14.9, "mean_absolute_difference_in_changes_between_members_as_percent_of_their_mean_size": 30.4}, "LDA against r²SCAN+rVV10": {"on_each_member's_sign": {"agree": 3, "disagree": 0}, "on_each_pair's_order": {"agree": 3, "disagree": 0}, "mean_difference": -29.6, "mean_absolute_difference_as_percent_of_the_mean_size": 4.9, "mean_absolute_difference_in_changes_between_members_as_percent_of_their_mean_size": 29.2}, "one-shot HSE06 against r²SCAN+rVV10": {"on_each_member's_sign": {"agree": 3, "disagree": 0}, "on_each_pair's_order": {"agree": 3, "disagree": 0}, "mean_difference": -86.8, "mean_absolute_difference_as_percent_of_the_mean_size": 14.3, "mean_absolute_difference_in_changes_between_members_as_percent_of_their_mean_size": 45.1}, "HSE06 against r²SCAN+rVV10": {"on_each_member's_sign": {"agree": 3, "disagree": 0}, "on_each_pair's_order": {"agree": 3, "disagree": 0}, "mean_difference": -87.4, "mean_absolute_difference_as_percent_of_the_mean_size": 14.4, "mean_absolute_difference_in_changes_between_members_as_percent_of_their_mean_size": 46.2}}}, {"quantity": "the film's gap, in eV", "methods_and_checks": ["Single points, in VASP unless another code is named, on r²SCAN+rVV10 structures that the learned potential PET-MAD searched, at 0 K with static nuclei. One-shot HSE06 is HSE06's energy and levels on r²SCAN+rVV10's orbitals, without self-consistency. The crystals' ionisation energies in HSE06, one-shot or self-consistent, against 9 from photoemission on oxides and GaN: 7% off on average (our mark is 10%), and 3 are too large in size; the changes between them are 71% off (mark 50%), and 24 of 27 go the right way. This missed our marks. A search with twice the effort, from another seed, found a lower form, by over 0.02 J/m², in 0 of 40 bare films that keep their phase. The largest gain was 0.00 J/m², or 0% of their mean surface energy. The records give the forms so found, but a film with no such start may have missed as much. One-shot gaps are wider than self-consistent ones by 10% in TiO2, 32% in CeO2, and within 5% of them in our other compounds that had both."], "members": [{"member": "HfO2", "note": "It isn't the lowest form, as in the face's smallest cell a film that we count as having left this phase lies 0.24 J/m² lower in r²SCAN+rVV10.", "r²SCAN+rVV10": 4.36, "one-shot HSE06": 5.57, "HSE06": 5.44}, {"member": "ZrO2", "note": "It isn't the lowest form, as in the face's smallest cell a film that we count as having left this phase lies 0.21 J/m² lower in r²SCAN+rVV10.", "r²SCAN+rVV10": 4.02, "one-shot HSE06": 5.22, "HSE06": 5.1}, {"member": "Hf0.5Zr0.5O2", "note": "It isn't the lowest form, as in the face's smallest cell a film that we count as having left this phase lies 0.22 J/m² lower in r²SCAN+rVV10.", "r²SCAN+rVV10": 4.15, "one-shot HSE06": 5.39, "HSE06": 5.26}], "agreement": {"margin": 0.05, "all methods": {"on_each_member's_sign": {"agree": 3, "disagree": 0}, "on_each_pair's_order": {"agree": 3, "disagree": 0}}, "one-shot HSE06 against r²SCAN+rVV10": {"on_each_member's_sign": {"agree": 3, "disagree": 0}, "on_each_pair's_order": {"agree": 3, "disagree": 0}, "mean_difference": 1.22, "mean_absolute_difference_as_percent_of_the_mean_size": 29.1, "mean_absolute_difference_in_changes_between_members_as_percent_of_their_mean_size": 11.8}, "HSE06 against r²SCAN+rVV10": {"on_each_member's_sign": {"agree": 3, "disagree": 0}, "on_each_pair's_order": {"agree": 3, "disagree": 0}, "mean_difference": 1.09, "mean_absolute_difference_as_percent_of_the_mean_size": 26.1, "mean_absolute_difference_in_changes_between_members_as_percent_of_their_mean_size": 8.8}}}, {"quantity": "the crystal's ionisation energy through the film's faces, as their mean, in eV", "methods_and_checks": ["Single points, in VASP unless another code is named, on r²SCAN+rVV10 structures that the learned potential PET-MAD searched, at 0 K with static nuclei. One-shot HSE06 is HSE06's energy and levels on r²SCAN+rVV10's orbitals, without self-consistency. The crystals' ionisation energies in HSE06, one-shot or self-consistent, against 9 from photoemission on oxides and GaN: 7% off on average (our mark is 10%), and 3 are too large in size; the changes between them are 71% off (mark 50%), and 24 of 27 go the right way. This missed our marks. A search with twice the effort, from another seed, found a lower form, by over 0.02 J/m², in 0 of 40 bare films that keep their phase. The largest gain was 0.00 J/m², or 0% of their mean surface energy. The records give the forms so found, but a film with no such start may have missed as much. One-shot gaps are wider than self-consistent ones by 10% in TiO2, 32% in CeO2, and within 5% of them in our other compounds that had both."], "members": [{"member": "HfO2", "note": "It isn't the lowest form, as in the face's smallest cell a film that we count as having left this phase lies 0.24 J/m² lower in r²SCAN+rVV10.", "r²SCAN+rVV10": 8.68, "one-shot HSE06": 9.44, "HSE06": 9.48}, {"member": "ZrO2", "note": "It isn't the lowest form, as in the face's smallest cell a film that we count as having left this phase lies 0.21 J/m² lower in r²SCAN+rVV10.", "r²SCAN+rVV10": 8.22, "one-shot HSE06": 8.98, "HSE06": 8.99}, {"member": "Hf0.5Zr0.5O2", "note": "It isn't the lowest form, as in the face's smallest cell a film that we count as having left this phase lies 0.22 J/m² lower in r²SCAN+rVV10.", "r²SCAN+rVV10": 8.51, "one-shot HSE06": 9.27, "HSE06": 9.31}], "agreement": {"margin": 0.05, "all methods": {"on_each_member's_sign": {"agree": 3, "disagree": 0}, "on_each_pair's_order": {"agree": 3, "disagree": 0}}, "one-shot HSE06 against r²SCAN+rVV10": {"on_each_member's_sign": {"agree": 3, "disagree": 0}, "on_each_pair's_order": {"agree": 3, "disagree": 0}, "mean_difference": 0.76, "mean_absolute_difference_as_percent_of_the_mean_size": 9.0, "mean_absolute_difference_in_changes_between_members_as_percent_of_their_mean_size": 0.0}, "HSE06 against r²SCAN+rVV10": {"on_each_member's_sign": {"agree": 3, "disagree": 0}, "on_each_pair's_order": {"agree": 3, "disagree": 0}, "mean_difference": 0.79, "mean_absolute_difference_as_percent_of_the_mean_size": 9.3, "mean_absolute_difference_in_changes_between_members_as_percent_of_their_mean_size": 6.5}}}, {"quantity": "the mean surface stress, in N/m", "methods_and_checks": ["Single points, in VASP unless another code is named, on r²SCAN+rVV10 structures that the learned potential PET-MAD searched, at 0 K with static nuclei. One-shot HSE06 is HSE06's energy and levels on r²SCAN+rVV10's orbitals, without self-consistency. It hasn't been checked against measurements. A search with twice the effort, from another seed, found a lower form, by over 0.02 J/m², in 0 of 40 bare films that keep their phase. The largest gain was 0.00 J/m², or 0% of their mean surface energy. The records give the forms so found, but a film with no such start may have missed as much."], "members": [{"member": "HfO2", "note": "It isn't the lowest form, as in the face's smallest cell a film that we count as having left this phase lies 0.24 J/m² lower in r²SCAN+rVV10.", "r²SCAN+rVV10": -0.75}, {"member": "ZrO2", "note": "It isn't the lowest form, as in the face's smallest cell a film that we count as having left this phase lies 0.21 J/m² lower in r²SCAN+rVV10.", "r²SCAN+rVV10": 1.16}, {"member": "Hf0.5Zr0.5O2", "note": "It isn't the lowest form, as in the face's smallest cell a film that we count as having left this phase lies 0.22 J/m² lower in r²SCAN+rVV10.", "r²SCAN+rVV10": -0.5}]}]}